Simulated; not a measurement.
{"material": "amorphous Zr₆₁Hf₃₉ oxynitride with 50% N", "nominal_atomic_percent": {"Hf": 15.0, "N": 30.77, "O": 30.77, "Zr": 23.46}, "how_its_cells_were_made": "The learned potential PET-MAD-S 1.6 cooled 6 melts of about 99 atoms (starting temperature 4400 to 4500 K) at 96 to 300 K/ps, with its pressure corrected to DFT's, to 45% of their starting temperature, and then to 300 K in a few ps. VASP, in r²SCAN+rVV10 without spin, then relaxed each glass's atoms and volume at 0 K. Springs kept the hot anions from pairing. So fast a quench leaves more disorder than a real glass has, and the composition may really crystallise or unmix.", "cell": "Number 3 of 6. One cell's values scatter about the glass's.", "atoms_in_the_cell": {"Hf": 15, "N": 30, "O": 31, "Zr": 23}, "structure": {"method": "A learned potential's quench, last relaxed in r²SCAN+rVV10 by our DFT code.", "cubic_cell_side_angstrom": 10.894, "positions_angstrom": {"Hf": [[9.52, 6.93, 7.23], [10.71, 0.47, 0.02], [9.7, 6.34, 10.3], [3.33, 1.02, 3.86], [9.06, 2.29, 2.58], [1.19, 8.47, 10.85], [1.25, 3.94, 0.42], [2.6, 3.74, 6.34], [1.62, 6.5, 8.09], [4.88, 6.09, 6.85], [9.58, 5.56, 2.25], [1.02, 3.18, 3.51], [7.71, 1.36, 10.65], [7.69, 3.77, 7.47], [9.47, 8.76, 1.87]], "N": [[9.17, 0.8, 1.22], [2.66, 5.15, 1.49], [0.88, 4.92, 6.94], [8.13, 5.58, 0.61], [0.34, 7.66, 6.5], [10.76, 8.06, 3.59], [5.36, 5.48, 10.87], [1.12, 10.19, 9.6], [10.3, 2.18, 4.26], [5.79, 7.07, 5.19], [8.31, 8.28, 0.09], [5.34, 8.39, 10.54], [5.02, 3.6, 2.75], [10.84, 7.6, 9.08], [3.51, 10.53, 7.85], [2.91, 8.64, 1.28], [3.28, 7.39, 7.1], [8.47, 7.67, 5.64], [9.1, 0.06, 9.44], [10.11, 10.68, 6.74], [0.49, 5.01, 9.8], [4.2, 2.28, 8.03], [10.67, 6.89, 1.06], [0.33, 9.74, 1.35], [2.3, 2.07, 2.31], [6.51, 10.49, 7.91], [1.97, 4.73, 4.49], [2.16, 2.09, 5.13], [10.63, 3.79, 1.92], [8.56, 9.88, 3.3]], "O": [[3.03, 3.15, 10.41], [4.83, 0.71, 2.32], [4.46, 4.46, 5.51], [4.96, 1.5, 4.94], [2.69, 7.37, 9.75], [1.4, 2.28, 7.62], [7.32, 1.76, 3.55], [9.87, 5.61, 4.31], [9.08, 5.14, 8.2], [5.49, 9.74, 5.16], [4.9, 6.68, 2.44], [0.61, 2.2, 10.21], [7.29, 4.6, 5.66], [5.7, 2.72, 10.85], [3.23, 9.95, 3.9], [2.63, 7.35, 3.95], [5.79, 9.15, 2.53], [3.36, 4.97, 8.07], [7.63, 2.37, 8.9], [8.46, 8.46, 8.09], [6.89, 2.15, 6.43], [6.46, 10.77, 0.07], [8.05, 7.17, 2.68], [8.03, 2.97, 0.91], [5.81, 7.74, 7.91], [9.53, 2.56, 7.12], [0.66, 10.51, 4.45], [6.05, 4.8, 8.05], [3.62, 0.55, 10.8], [7.69, 4.44, 3.11], [7.86, 10.47, 5.63]], "Zr": [[6.19, 3.18, 4.52], [4.53, 8.27, 3.94], [1.5, 9.15, 3.03], [7.1, 9.3, 9.61], [6.83, 8.76, 6.42], [8.29, 0.77, 7.39], [10.45, 9.59, 8.4], [7.62, 6.25, 4.47], [4.69, 3.88, 9.33], [4.6, 9.92, 0.92], [4.0, 8.65, 8.51], [4.0, 2.24, 1.19], [0.33, 1.29, 5.79], [9.78, 9.43, 4.95], [0.01, 3.65, 8.29], [3.64, 5.15, 3.29], [0.79, 6.52, 4.82], [6.81, 7.17, 0.94], [6.81, 10.68, 3.73], [3.77, 6.66, 0.56], [6.52, 4.21, 1.23], [2.66, 1.14, 9.03], [5.04, 0.77, 6.97]]}}, "density": {"method": "The volume that VASP's r²SCAN+rVV10 gave after the learned potential's quench.", "known_error": "It was 4% from the measured density (root mean square) in 45 oxide glasses and dense films.", "g_per_cm3": 7.31}, "thermal_conductivity": {"method": "Calculated by the harmonic theory of Allen and Feldman, in r²SCAN+rVV10 without spin, by our plane-wave PAW DFT code. That relaxed the cell's atoms again at its volume, to 0.003 eV/Å, and found its force constants by perturbation theory, at 500 eV and Γ. They were interpolated to 4×4×4 wavevectors, with the long-ranged forces of the Born charges. A mode's diffusivity sums its couplings to the others by the heat flux, and we gave that sum's delta function a Gaussian's standard deviation of 1.1 meV, which is four spacings of the lower half of the modes. The modes have Bose–Einstein statistics, and the structure is frozen at every temperature. Anharmonicity, the long free paths of sound waves, any electrons' heat and a film's interfaces are left out.", "known_error": "It usually reads low, and it failed its check on films. For about 55 bulk oxide glasses at room temperature, it gave a median 0.8 of the measured value, and 0.65 to 1.1 for eight in ten. About a quarter of those were measured as diffusivities, which we multiplied by our own heat capacities. For 19 oxide and nitride films the median was 0.8 too, but that range was 0.5 to 1.6, and it predicted the changes between one laboratory's films no better than assuming none. In–Zn and In–Ga–Zn oxides read 0.45 to 0.75, and no oxide of Hf or Zr could be checked. Other temperatures are nearly unchecked, and the cold values can be much lower still, as Si₃N₄'s was at 100 K.", "cautions": ["Some of these results are doubtful; see the notes after them."], "at_300_k_w_per_m_k": 0.865, "along_x_y_and_z_at_300_k_w_per_m_k": [0.823, 0.903, 0.87], "by_temperature_w_per_m_k": {"100 K": 0.43, "150 K": 0.595, "200 K": 0.716, "250 K": 0.804, "300 K": 0.865, "400 K": 0.942, "500 K": 0.985, "600 K": 1.01}, "notes_on_the_results": {"cautions": ["In this cell, some interpolated modes away from Γ are imaginary, and are left out."]}}, "dielectric_response": {"method": "Perturbation theory in r²SCAN+rVV10 by our DFT code, on a shifted 2×2×2 mesh, with the ions' part from the harmonic modes at Γ. One soft mode can dominate that part in a cell.", "known_error": "These weren't themselves checked against measurements. In 356 oxide cells both constants were a median 2% above those of a method in VASP, whose static constant erred by about 25% against measured oxides. That one was 1.6 to 1.8 times too high for five of nine films with much La or Zr, and only 0.4 to 0.6 of the four highest measured constants, those of Nb₂O₅, SrTa₂O₆, LaLuO₃ and a bismuth borate.", "electronic_dielectric_constant": 6.3, "static_dielectric_constant": 29.0, "mean_born_charges_e": {"Hf": 4.81, "N": -3.4, "O": -2.79, "Zr": 5.06}}, "notes_on_the_results": {"remarks": ["1 of the 6 melts showed Bragg peaks at first, and ended amorphous only when cooled again, faster."]}, "run_times": ["r²SCAN+rVV10 relaxation, perturbation theory with a field and Allen–Feldman sums in our DFT code (99 atoms): 710 s on 16 vCPUs (AMD EPYC)."]}